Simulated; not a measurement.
{"title": "Selective deposition: H₂ [hydrogen] on what Ru(cymene)(chd) [(1,3-cyclohexadiene)(p-cymene)ruthenium] leaves on AlN(0001), with NH₂ on three in four of the top Al atoms and NH₃ on the rest", "notation": "A star marks what is bound to the surface. ·H marks a molecule or ligand that has taken up a hydrogen. cymene is p-cymene and chd is 1,3-cyclohexadiene. ·H₂ marks one that has taken up two. Where an atom is called the face's, it may be the fragment's.", "series": [{"series": "Selective deposition: H₂ [hydrogen] on what Ru(cymene)(chd) [(1,3-cyclohexadiene)(p-cymene)ruthenium] leaves on each surface", "what_changes": "the surface"}, {"series": "Selective deposition: H₂ [hydrogen] on what each precursor leaves on AlN(0001), with NH₂ on three in four of the top Al atoms and NH₃ on the rest", "what_changes": "the precursor"}, {"series": "Selective deposition: each co-reactant on what Ru(cymene)(chd) [(1,3-cyclohexadiene)(p-cymene)ruthenium] leaves on AlN(0001), with NH₂ on three in four of the top Al atoms and NH₃ on the rest", "what_changes": "the co-reactant"}], "method": {"slab": "The slab was cut from the bulk crystal, with 4 bilayers, and H on three in four of the back's N atoms, which fills its bands. The lowest 2 bilayers and those H are held. The best arrangements from annealing with the learned potential PET-MAD-S were at most 0.01 eV lower in DFT. It carries the product of the fastest first reaction that was found, N–H* + Ru(cymene)(chd) → N–Ru(cymene)(chd·H)*. For this record DFT relaxed all but the 57 held atoms of the slab's 183 (Al₄₈RuC₁₆H₅₈N₆₀), in a periodic cell of 10.75 by 10.75 Å at 120° (1.00 nm²) that is 32.5 Å high.", "dft": "Plane-wave PAW DFT, with a cutoff of 510 eV (around which the plane waves fade out), the Γ point alone, Gaussian smearing of 0.01 eV and a dipole correction. Each gas is one molecule in a box, at the same cutoff. Structures were converged on r²SCAN+rVV10's own forces, to 0.03 eV/Å unless a doubt says otherwise, by our optimiser, in which a learned potential only chooses the next point. Each energy is then a single point with a search for lower electronic states, magnetic ones included. The values in HSE06-D3(BJ), optB88-vdW and rev-vdW-DF2 are such single points on r²SCAN+rVV10's structures, and not those methods' own minima or saddles. ωB97M-V was run only where r²SCAN+rVV10 gives the slab a gap of over 1.2 eV in all the states concerned.", "search_for_poses": "The bound state is the lowest unreacted one that the searches for reactions met, so only places near the reacting sites were tried.", "search_for_reactions": "The sorts of reaction were chosen by rule, from the molecule's groups and the face's sites. Each was searched with the potential PET-MAD (PET-MAD-S 1.6, learned from r²SCAN without spin), with D3(BJ) added, from many docked starts at a few sites of each kind, by climbing from half-made bonds and by driving them. A second search with a learned potential proposed further paths. DFT followed the likeliest paths of the likeliest sorts, going by their tops and by how firmly their products are held. A product is its own path's, and a lower one may lie at another site. A saddle has a negative curvature in DFT, and was followed down on both sides. No barrier was searched for between the gas, the bound state and a path's own start. A lower path, or another reaction altogether, may exist.", "warnings": "The optimiser's points go through the program's interface for dynamics, which can warn of a trajectory's energy whenever the search jumps to an unrelated structure. A real change of electronic state at a given structure shows against its single point, and is then listed as a doubt.", "states": "All of these are r²SCAN+rVV10's, unless a key names another method. An atom's number is its place in the cell, and a bonded neighbour is any atom within about 1.3 times the sum of the covalent radii, which at a saddle can be a mere contact. Energies count from the surface before the step, with any arriving gas far away. An imaginary wavenumber is from DFT's curvature along a direction that the optimiser's model gave, so its size is a lower limit. A slab's gap and edges are those of the whole thin slab at its k-points, surface states and underside included, so they aren't the material's own. Where a molecule has no bound empty level, its LUMO is a state of its box. The dipole is the whole cell's, and is positive where its positive end is on top. Lists of vibrations hold the other atoms still, and so can give a smaller imaginary one. Positions are those of the molecule and the atoms that hold it, with the vacuum along +z."}, "known_errors": ["This method's transition states missed our check against measurements: r²SCAN+rVV10 put 18 of 19, mostly of small molecules on silicon and metals, lower against the gas than experiments do, and was off by 0.38 eV on average (76% of their mean size, or 3.7 decades in a rate at 250 °C), and rev-vdW-DF2 by 0.30 eV (59%). A second check judged r²SCAN+rVV10's mean errors by pass marks that we fixed beforehand. Its measurements are mostly of small molecules, and its desorptions mostly of weakly bound ones, near 200 K. The 55 free-energy barriers to desorption from metals were 22% off, mostly too high, which passes, but is no better than guessing one value for all (rev-vdW-DF2 was 30% off, mostly too low, and misses). Without Au and Ag r²SCAN+rVV10's error is 32%, which would miss. The 31 on bare oxides and graphite were 18% off, which passes (rev-vdW-DF2 was 29% off, and misses). The 20 prefactors of desorption were 1.5 decades off, mostly too high, which only just passes, but is no better than guessing one value for all. The 16 free-energy barriers to a first reaction on metals were 26% off, mostly too low, which misses (rev-vdW-DF2 was 26% off, mostly too low, and misses). The 14 free-energy barriers to a layer's decomposition on metals were 51% off, mostly too high, which misses, and is no better than guessing one value for all (rev-vdW-DF2 was 50% off, and misses). The worst was four times too high, in a perfect layer that left its fragments no free site, and 3 more layers gave no value. The 10 chances that a precursor reacts at a collision were 4.2 decades off, too high in 8, which misses, and is no better than guessing one value for all (rev-vdW-DF2 was 4.0 decades off, too high in 8, and misses). About half of those references are our estimates from the dose that saturates a face, whereas the calculation is for its best site. The 12 chances that H₂ or CH₄ reacts at a collision with a metal were 1.6 decades off, too high in 12, which passes (rev-vdW-DF2 was 1.0 decades off, too high in 10, and passes). The 43 full layers' densities were 27% off, which misses. On metals the outcome was right for 42 of 43 molecules that react on heating, and 18 of 27 that leave whole, which misses. Another 5 of its slowest cases hadn't ended. No rate was checked for a precursor of Mo, Ru or Hf, on a native oxide, or for any precursor on a layer.", "In r²SCAN+rVV10, 39 bound states moved by 0.02 eV on average (1% of the binding), and by 0.2 eV at most. The tops of 34 fastest reactions moved by 0.11 eV (11% of the barrier): four were lower by 0.1 to 0.5 eV, and three were higher, the worst by 0.8 and 1.2 eV. Once a slower reaction's top fell by 0.5 eV, which made it the fastest. Both searches share their potentials and their rules for sites, so they can miss the same path.", "Outside the rates, energies are electronic ones, extrapolated to no smearing, with no zero-point, thermal or entropy terms and no spin–orbit coupling. They hold for this slab and coverage, and the slab's size wasn't varied for this case.", "The face is one ideal slab, without steps, defects or impurities other than any that its description names, and it carries one such molecule in each cell.", "These are calculated steps on ideal slabs, and no forecast of whether or where a film grows, even where the methods agree. A rule that we built on such steps called 22 of 50 published cases of selective deposition rightly (44%), where always saying “no selectivity” gets 25."], "doubts": ["The fragment is taken as given. By r²SCAN+rVV10 at 250 °C and 10 Pa it forms at 10^-14.7 s⁻¹ for each site, and falls back at 10^5.0 s⁻¹. That first reaction has doubts of its own.", "Some of these results are doubtful; see the notes after them."], "binding": {"value": {"quantity": "adsorption energy, which is negative where it binds. With its sign turned it's the barrier to desorption, if none lies in the way of adsorption", "eV": {"r²SCAN+rVV10": -0.08, "HSE06-D3(BJ)": -0.1, "optB88-vdW": -0.13, "rev-vdW-DF2": -0.09}, "agreement": "The slab's 4 methods with dispersion agree on the sign, and span 0.05 eV, about a value near zero."}, "held_by": "no bond or hydrogen bond, going by distances", "shortest_distances_Å": {"its H to the face's H": 2.54}, "states": {"the surface alone": {"bonded_neighbours_Å": {"H117": "N116 1.01", "H144": "N142 1.01"}, "bader_charges_e": {"H117": 0.35, "H144": 0.36}, "gap_eV": {"r²SCAN+rVV10": 1.2, "HSE06-D3(BJ)": 1.94}, "band_edges_from_the_vacuum_eV": {"r²SCAN+rVV10": {"highest_filled": -4.02, "lowest_empty": -2.82}, "HSE06-D3(BJ)": {"highest_filled": -4.76, "lowest_empty": -2.82}}, "dipole_e_Å": -1.12}, "the free molecule": {"bonded_neighbours_Å": {"H184": "H185 0.74", "H185": "H184 0.74"}, "bader_charges_e": {"H184": 0.0, "H185": 0.0}, "homo_lumo_gap_eV": {"r²SCAN+rVV10": 10.91, "HSE06-D3(BJ)": 11.49}}, "the bound molecule": {"bonded_neighbours_Å": {"H117": "N116 1.01", "H144": "N142 1.01", "H184": "H185 0.74", "H185": "H184 0.74"}, "bader_charges_e": {"H117": 0.35, "H144": 0.36, "H184": 0.0, "H185": 0.0, "sum over the atoms from the gas": 0.0}, "gap_eV": {"r²SCAN+rVV10": 1.21, "HSE06-D3(BJ)": 1.95}, "dipole_e_Å": -1.11}}, "vibrations": {"method": "r²SCAN+rVV10, harmonic, with imaginary wavenumbers written as negative", "moving_atoms": "H2", "zero_point_energy_less_the_reactants_eV": 0.05, "wavenumbers_per_cm": [4375, 217, 212, 209, 190, 92]}, "positions_Å": "N116 12.47 3.19 16.91; H117 11.93 2.49 17.38; N142 9.79 1.46 16.93; H144 9.31 2.10 17.54; H184 10.24 2.85 19.79; H185 10.91 3.12 19.65"}, "reactions": [{"sort": "displacement of the fragment's cymene", "equation": "Ru(cymene)(chd·H)* + H₂ → Ru(chd·H)(H₂)* + cymene, with the co-reactant's H–H bond parted", "reacting_bonds": {"where_the_path's_search_began": "at the grafted Ru", "bonds_to_form": ["Ru145–H185"], "bonds_to_break": ["Ru145–C154", "Ru145–C155"], "pairs_that_the_search_drew_together": ["Ru145–H184"], "bonds_free_to_break_or_stay": ["H184–H185"]}, "outcome": "Two saddles were found on the path. Another proposed path has a saddle 0.17 eV lower in r²SCAN+rVV10, but was passed over, as its product was poorer or its other stages higher or not found. DFT relaxed another start at this site to a minimum with the by-product still adsorbed, and that gives the products on the surface. No way to it was joined. The by-product was then taken away and the rest relaxed by DFT, with no saddle for its leaving searched for.", "doubts": ["Some of these results are doubtful; see the notes after them."], "values": [{"quantity": "barrier, from the bound molecule to the highest saddle", "eV": {"r²SCAN+rVV10": 0.08, "HSE06-D3(BJ)": -0.07, "optB88-vdW": 0.1, "rev-vdW-DF2": 0.14}, "agreement": "The slab's 4 methods with dispersion disagree on the sign, and span 0.21 eV, about a value near zero."}, {"quantity": "energy of the highest saddle, from the reactants apart", "eV": {"r²SCAN+rVV10": -0.01, "HSE06-D3(BJ)": -0.17, "optB88-vdW": -0.03, "rev-vdW-DF2": 0.05}, "agreement": "The slab's 4 methods with dispersion disagree on the sign, and span 0.22 eV."}, {"quantity": "reaction energy with all the products on the surface, from the reactants apart", "eV": {"r²SCAN+rVV10": -1.4, "HSE06-D3(BJ)": -1.48, "optB88-vdW": -1.36, "rev-vdW-DF2": -1.33}, "agreement": "The slab's 4 methods with dispersion agree on the sign, and span 0.15 eV, or 11% of r²SCAN+rVV10's value."}, {"quantity": "reaction energy with the by-product in the gas, from the reactants apart", "eV": {"r²SCAN+rVV10": -0.49, "HSE06-D3(BJ)": -0.49, "optB88-vdW": -0.16, "rev-vdW-DF2": -0.48}, "agreement": "The slab's 4 methods with dispersion agree on the sign, and span 0.33 eV, or 67% of r²SCAN+rVV10's value."}, {"quantity": "desorption energy of the by-product, which includes the surface's relaxation afterwards, with no barrier searched for", "eV": {"r²SCAN+rVV10": 0.91, "HSE06-D3(BJ)": 1.0, "optB88-vdW": 1.2, "rev-vdW-DF2": 0.85}, "agreement": "The slab's 4 methods with dispersion agree on the sign, and span 0.35 eV, or 38% of r²SCAN+rVV10's value."}], "notes": ["Where two minima follow each other on the path, the saddle between them wasn't located. They can differ in conformation or in bonding."], "states": [{"state": "the path's start", "is": "a minimum", "energy_eV": -0.08, "lengths_Å": {"Ru145–H185": 6.27, "Ru145–C154": 2.33, "Ru145–C155": 2.35, "Ru145–H184": 5.64, "H184–H185": 0.74}, "bonded_neighbours_Å": {"Ru145": "C174 2.07, C173 2.21, C175 2.21, C154 2.33, C155 2.35, N122 2.20, N133 2.25, N110 2.30", "C154": "H168 1.08, C155 1.42, C152 1.43, Ru145 2.33", "C155": "H169 1.08, C154 1.42, C149 1.43, Ru145 2.35", "H184": "H185 0.74", "H185": "H184 0.74"}, "bader_charges_e": {"Ru145": 0.94, "C154": -0.09, "C155": -0.08, "H184": 0.0, "H185": 0.0, "sum over the atoms from the gas": 0.0}, "gap_eV": {"r²SCAN+rVV10": 1.21, "HSE06-D3(BJ)": 1.95}, "dipole_e_Å": -1.11}, {"state": "saddle 1", "is": "a saddle", "energy_eV": -0.01, "lengths_Å": {"Ru145–H185": 6.04, "Ru145–C154": 2.89, "Ru145–C155": 2.81, "Ru145–H184": 6.26, "H184–H185": 0.75}, "angles_deg": {"C154–Ru145–H185": 122, "C155–Ru145–H185": 139, "H184–H185–Ru145": 125}, "imaginary_wavenumber_per_cm": 43, "bonded_neighbours_Å": {"Ru145": "C174 2.05, C173 2.20, C175 2.20, N122 2.12, N133 2.23, N110 2.28", "C154": "H168 1.08, C155 1.39, C152 1.41", "C155": "H169 1.08, C154 1.39, C149 1.41", "H184": "H185 0.75", "H185": "H184 0.75"}, "bader_charges_e": {"Ru145": 0.87, "C154": -0.06, "C155": -0.06, "H184": -0.02, "H185": 0.01}, "gap_eV": {"r²SCAN+rVV10": 0.88, "HSE06-D3(BJ)": 1.62}, "dipole_e_Å": -1.05}, {"state": "intermediate 1", "is": "a minimum", "energy_eV": -0.11, "lengths_Å": {"Ru145–H185": 6.15, "Ru145–C154": 4.05, "Ru145–C155": 3.89, "Ru145–H184": 5.7, "H184–H185": 0.74}}, {"state": "intermediate 2", "is": "a minimum", "energy_eV": -0.15, "lengths_Å": {"Ru145–H185": 3.61, "Ru145–C154": 4.37, "Ru145–C155": 4.04, "Ru145–H184": 4.24, "H184–H185": 0.75}, "bonded_neighbours_Å": {"Ru145": "C174 1.99, C175 2.19, C173 2.20, N122 2.07, N133 2.18, N110 2.25", "C154": "H168 1.09, C155 1.39, C152 1.39", "C155": "H169 1.08, C154 1.39, C149 1.40", "H184": "H185 0.75", "H185": "H184 0.75"}, "bader_charges_e": {"Ru145": 0.87, "C154": -0.03, "C155": -0.04, "H184": -0.01, "H185": 0.01}, "gap_eV": {"r²SCAN+rVV10": 0.79, "HSE06-D3(BJ)": 1.55}, "dipole_e_Å": -1.11}, {"state": "saddle 2", "is": "a saddle", "energy_eV": -0.03, "lengths_Å": {"Ru145–H185": 2.25, "Ru145–C154": 4.72, "Ru145–C155": 4.39, "Ru145–H184": 2.82, "H184–H185": 0.76}, "angles_deg": {"C154–Ru145–H185": 38, "C155–Ru145–H185": 55, "H184–H185–Ru145": 132}, "imaginary_wavenumber_per_cm": 254, "bonded_neighbours_Å": {"Ru145": "C174 2.01, C175 2.19, C173 2.21, N122 2.08, N133 2.19, N110 2.23", "C154": "H168 1.09, C155 1.38, C152 1.40", "C155": "H169 1.08, C154 1.38, C149 1.40", "H184": "H185 0.76", "H185": "H184 0.76"}, "bader_charges_e": {"Ru145": 0.88, "C154": -0.03, "C155": -0.03, "H184": -0.03, "H185": -0.01}, "gap_eV": {"r²SCAN+rVV10": 0.81, "HSE06-D3(BJ)": 1.59}, "dipole_e_Å": -1.16}, {"state": "the path's end", "is": "a minimum", "energy_eV": -1.12, "lengths_Å": {"Ru145–H185": 1.58, "Ru145–C154": 4.51, "Ru145–C155": 4.17, "Ru145–H184": 1.57, "H184–H185": 1.25}, "bonded_neighbours_Å": {"Ru145": "H184 1.57, H185 1.58, C174 2.07, C175 2.19, C173 2.20, N133 2.21, N122 2.25, N110 2.25", "C154": "H168 1.09, C155 1.38, C152 1.40", "C155": "H169 1.08, C154 1.38, C149 1.40", "H184": "Ru145 1.57", "H185": "Ru145 1.58"}, "bader_charges_e": {"Ru145": 0.89, "C154": -0.03, "C155": -0.03, "H184": -0.04, "H185": -0.1}, "gap_eV": {"r²SCAN+rVV10": 1.39, "HSE06-D3(BJ)": 2.17}, "dipole_e_Å": -1.07}, {"state": "the leaving gas", "is": "a molecule of C₁₀H₁₄", "bonded_neighbours_Å": {"C154": "H168 1.09, C155 1.39, C152 1.39", "C155": "H169 1.09, C154 1.39, C149 1.39"}, "bader_charges_e": {"C154": -0.03, "C155": -0.03}, "homo_lumo_gap_eV": {"r²SCAN+rVV10": 4.94, "HSE06-D3(BJ)": 5.69}}, {"state": "the products together on the surface", "bonded_neighbours_Å": {"Ru145": "H184 1.57, H185 1.59, C174 2.08, C173 2.15, C175 2.15, N122 2.16, N133 2.25, N110 2.31", "C154": "H168 1.09, C155 1.39, C152 1.39", "C155": "H169 1.09, C154 1.39, C149 1.40", "H184": "Ru145 1.57", "H185": "Ru145 1.59"}, "bader_charges_e": {"Ru145": 0.93, "C154": -0.04, "C155": -0.03, "H184": -0.14, "H185": -0.2}, "gap_eV": {"r²SCAN+rVV10": 1.74, "HSE06-D3(BJ)": 2.57}, "dipole_e_Å": -1.13}, {"state": "the product without its by-product", "bonded_neighbours_Å": {"Ru145": "H184 1.57, H185 1.58, C174 2.09, C173 2.15, C175 2.15, N122 2.16, N133 2.27, N110 2.32", "H184": "Ru145 1.57", "H185": "Ru145 1.58"}, "bader_charges_e": {"Ru145": 0.92, "H184": -0.14, "H185": -0.18}, "gap_eV": {"r²SCAN+rVV10": 1.65, "HSE06-D3(BJ)": 2.48}, "dipole_e_Å": -1.15}], "vibrations_at_its_top": {"method": "r²SCAN+rVV10, harmonic, with imaginary wavenumbers written as negative", "moving_atoms": "C10H17", "zero_point_energy_less_the_reactants_eV": 0.04, "wavenumbers_per_cm": [4369, 3255, 3174, 3170, 3146, 3134, 3109, 3093, 3087, 3083, 3072, 3068, 3014, 3012, 2999, 2963, 1619, 1604, 1518, 1502, 1493, 1484, 1479, 1474, 1472, 1420, 1401, 1393, 1385, 1377, 1351, 1327, 1314, 1233, 1219, 1191, 1159, 1156, 1126, 1104, 1077, 1055, 1044, 993, 964, 955, 922, 916, 900, 883, 841, 820, 768, 726, 696, 652, 561, 520, 444, 410, 401, 358, 314, 291, 270, 260, 230, 226, 209, 197, 193, 140, 112, 84, 81, 75, 60, 46, 30, 22, -30]}, "positions_Å": {"saddle 1": "N110 4.45 -1.32 16.97; N122 4.56 1.49 17.04; N133 7.14 -0.04 16.91; Ru145 5.48 0.14 18.40; C146 10.39 -1.43 20.39; C147 9.27 -0.40 20.58; C148 9.65 0.60 21.66; C149 7.95 -1.10 20.82; C150 7.40 -1.32 22.08; C151 6.18 -2.01 22.22; C152 5.49 -2.49 21.13; C153 4.18 -3.22 21.27; C154 6.04 -2.28 19.86; C155 7.25 -1.60 19.71; H156 10.59 -1.95 21.33; H157 11.32 -0.93 20.07; H158 10.13 -2.19 19.64; H159 9.15 0.15 19.63; H160 9.85 0.11 22.61; H161 10.56 1.14 21.37; H162 8.85 1.33 21.82; H163 7.90 -0.95 22.96; H164 5.78 -2.15 23.22; H165 4.29 -4.27 20.99; H166 3.42 -2.78 20.61; H167 3.81 -3.18 22.29; H168 5.59 -2.80 19.02; H169 7.75 -1.60 18.75; C173 3.91 0.50 19.90; C174 5.25 0.66 20.36; C175 6.00 1.74 19.82; H184 5.34 -6.04 19.80; H185 6.01 -5.77 19.61", "the product without its by-product": "Ru145 5.43 0.27 18.35; H184 5.76 1.67 18.97; H185 4.11 0.72 19.09"}, "notes_on_the_results": {"doubts": ["In saddle 1 the molecule comes within 2.7 Å of its periodic image, so the values are those of a crowded layer.", "The single point of intermediate 1 has a force of 0.15 eV/Å, where the run that made its structure had 0.03.", "The single point of intermediate 2 has a force of 0.18 eV/Å, where the run that made its structure had 0.03."]}}], "other_sorts_that_were_searched": [{"sort": "transfer of its hydrogen to the fragment's chd·H", "equation": "Ru(cymene)(chd·H)* + H₂ → RuH(cymene)* + chd·H₂", "outcome": "DFT followed it, but its top, its product or its rate was unsound, so its values are left out. As calculated it wasn't clearly faster than those that are given, though it might be."}], "rates": {"about": "Rates are by transition-state theory, from each named method's energies on r²SCAN+rVV10's structures, with a value for each temperature. The spread is the range of the methods' logarithms. rev-vdW-DF2 and optB88-vdW are close kin, so their agreement shows little. Gases are ideal, with their translation, rigid rotation, symmetry number and spin. Calculated vibrations are r²SCAN+rVV10's harmonic ones, of the whole molecule and of the surface's light atoms that it engages. A small imaginary one counts as real, and any under 50 cm⁻¹ is raised to that. Every site is taken to cover 0.2 nm², to match the calculated one, to ignore its neighbours and to trap each molecule that strikes it while it's empty. Desorption follows from that by detailed balance. “At once” marks a constant over kT/h, about 10¹³ s⁻¹, where this theory fails and no spread is given. A reaction's rate is how fast an unreacted site is converted for good, if that were its only reaction. A product can fall back until its by-product leaves, or until a further step uses it up, which is assumed to take a second. Only the time that a site spends unreacted is counted, so a rate can exceed that step's. The rate includes the wait for a molecule, so it can't exceed the collisions, and methods that all reach that limit may still differ on the barrier. Tunnelling, other conformers and a weakly bound molecule's free gliding are left out, so the spread isn't the whole error. These are single steps on an ideal face, and not rates of growth.", "celsius": [150, 250, 350, 450], "gas_pressure_Pa": 10, "log10_collisions_with_a_site_per_second": [5.3, 5.2, 5.2, 5.1], "the_whole_molecule": {"vibrations": "calculated", "entropy_of_adsorption_J_per_mol_K_at_250_C_and_1_bar": -74, "desorption": {"log10_prefactor_per_second_at_250_C": 12.9, "arrhenius_activation_energy_eV_at_250_C": {"rev-vdW-DF2": 0.0, "optB88-vdW": 0.04, "HSE06-D3(BJ)": 0.01}, "log10_rate_constant_per_second": {"r²SCAN+rVV10": ["at once", 13.0, 12.9, 12.9], "rev-vdW-DF2": [12.9, 12.9, 12.9, 12.8], "optB88-vdW": [12.4, 12.5, 12.5, 12.6], "HSE06-D3(BJ)": [12.8, 12.8, 12.8, 12.8], "spread": [null, 0.5, 0.4, 0.3]}}, "log10_share_of_sites_taken_if_it_did_not_react": {"r²SCAN+rVV10": [-7.7, -7.8, -7.8, -7.8], "rev-vdW-DF2": [-7.6, -7.7, -7.7, -7.7], "optB88-vdW": [-7.1, -7.3, -7.4, -7.4], "HSE06-D3(BJ)": [-7.5, -7.6, -7.6, -7.7], "spread": [0.6, 0.5, 0.4, 0.4]}}, "reactions": [{"equation": "Ru(cymene)(chd·H)* + H₂ → Ru(chd·H)(H₂)* + cymene, with the co-reactant's H–H bond parted", "vibrations": "calculated", "over_its_transition_state_from_the_bound_molecule": {"log10_prefactor_per_second_at_250_C": 13.4, "arrhenius_activation_energy_eV_at_250_C": {"r²SCAN+rVV10": 0.09, "rev-vdW-DF2": 0.15, "optB88-vdW": 0.11}, "log10_rate_constant_per_second": {"r²SCAN+rVV10": [12.4, 12.6, 12.7, 12.8], "rev-vdW-DF2": [11.7, 12.0, 12.2, 12.4], "optB88-vdW": [12.2, 12.4, 12.6, 12.7], "HSE06-D3(BJ)": ["at once", "at once", "at once", "at once"]}}, "log10_reverse_rate_constant_per_second": {"r²SCAN+rVV10": [-1.4, 1.7, 3.8, 5.4], "rev-vdW-DF2": [-1.2, 1.9, 4.0, 5.5], "optB88-vdW": [-0.5, 2.4, 4.4, 5.9], "HSE06-D3(BJ)": [-0.4, 2.6, 4.6, 6.0], "spread": [1.0, 0.9, 0.8, 0.6]}, "desorption_of_its_by_product": {"log10_prefactor_per_second_at_250_C": 17.6, "arrhenius_activation_energy_eV_at_250_C": {"r²SCAN+rVV10": 0.81, "rev-vdW-DF2": 0.75, "optB88-vdW": 1.09, "HSE06-D3(BJ)": 0.89}, "log10_rate_constant_per_second": {"r²SCAN+rVV10": [7.9, 9.8, 11.1, 11.9], "rev-vdW-DF2": [8.7, 10.4, 11.5, 12.3], "optB88-vdW": [4.6, 7.1, 8.8, 9.9], "HSE06-D3(BJ)": [7.0, 9.0, 10.4, 11.3], "spread": [4.1, 3.3, 2.7, 2.4]}}, "log10_chance_that_a_colliding_molecule_reacts_before_it_leaves": {"r²SCAN+rVV10": [-0.7, -0.5, -0.4, -0.3], "rev-vdW-DF2": [-1.2, -0.9, -0.7, -0.6], "optB88-vdW": [-0.4, -0.3, -0.3, -0.2], "HSE06-D3(BJ)": [0.0, 0.0, 0.0, 0.0], "spread": [1.2, 0.9, 0.7, 0.6]}, "log10_rate_per_site_per_second": {"r²SCAN+rVV10": [4.6, 4.7, 4.8, 4.8], "rev-vdW-DF2": [4.0, 4.3, 4.4, 4.6], "optB88-vdW": [4.8, 4.9, 4.9, 4.9], "HSE06-D3(BJ)": [5.2, 5.2, 5.1, 5.1], "spread": [1.2, 0.9, 0.7, 0.5]}}]}, "notes_on_the_results": {"doubts": ["The slab is undoped, so the field of the crystal's spontaneous polarisation isn't screened by carriers. Its lowest empty level lies at its back, which narrows its gap and can take an adsorbate's electron.", "D3's coefficients for Ru switch near these structures, by a step of about 0.15 eV for each such atom, so HSE06-D3(BJ)'s values are less sure."]}, "run_times": ["r²SCAN+rVV10 relaxation, with the learned potential PET-MAD choosing the steps, 9 runs (161 to 185 atoms): 45 to 664 s each on 16 vCPUs (AMD EPYC, Intel Xeon).", "r²SCAN+rVV10 single point, with a search for lower electronic states, 19 runs (161 to 185 atoms): 84 to 777 s each on 16 vCPUs (AMD EPYC, Intel Xeon).", "r²SCAN+rVV10 relaxation of a molecule in the DFT code, with the learned potential PET-MAD choosing the steps, 3 runs (2 to 24 atoms): 15 to 60 s each on 8 vCPUs (AMD EPYC, Intel Xeon).", "r²SCAN+rVV10 single point of a molecule in the DFT code, with a search for lower electronic states, 3 runs (2 to 24 atoms): 15 to 100 s each on 8 vCPUs (AMD EPYC, Intel Xeon).", "search for the step's paths with the learned potential PET-MAD and D3(BJ), 2 runs (185 atoms): 6,029 to 11,749 s each on 16 vCPUs (AMD EPYC, Intel Xeon).", "first guesses at the step's saddles with the learned potential PET-MAD and D3(BJ), 2 runs (185 atoms): 593 to 594 s each on 16 vCPUs (Intel Xeon).", "searches for saddles and their ends with a learned potential, and not DFT, 6 runs (185 atoms): 14 to 612 s each on one shared H100.", "turning groups about their bonds, with no energies, 2 runs: 4 to 5 s each on 4 vCPUs (AMD EPYC).", "checks of the proposed structures with the learned potential PET-MAD and D3(BJ), 2 runs (185 atoms): 483 to 748 s each on 8 vCPUs (Intel Xeon).", "r²SCAN+rVV10 search for saddles and their ends in the DFT code, with the learned potential PET-MAD choosing the steps, 2 runs (185 atoms): 1,540 to 3,110 s each on 32 vCPUs (Intel Xeon).", "r²SCAN+rVV10 search for saddles and their ends in the DFT code, with the learned potential PET-MAD choosing the steps, 2 runs (185 atoms): 1,160 to 3,488 s each on 16 vCPUs (AMD EPYC).", "anneals by molecular dynamics, and relaxations with a learned potential, and not DFT, 2 runs (161 to 169 atoms): 17 s each on one shared H100.", "rev-vdW-DF2 single point of a molecule in the DFT code, with a search for lower electronic states, 3 runs (2 to 24 atoms): 9 to 33 s each on 8 vCPUs (AMD EPYC).", "optB88-vdW single point of a molecule in the DFT code, with a search for lower electronic states, 3 runs (2 to 24 atoms): 10 to 35 s each on 8 vCPUs (AMD EPYC).", "HSE06-D3(BJ) single point of a molecule in the DFT code, with a search for lower electronic states, 2 runs (2 to 16 atoms): 16 to 45 s each on 8 vCPUs (AMD EPYC, Intel Xeon).", "rev-vdW-DF2 single point, with a search for lower electronic states, 4 runs (161 to 185 atoms): 37 to 78 s each on 16 vCPUs (AMD EPYC, Intel Xeon).", "optB88-vdW single point, with a search for lower electronic states, 4 runs (161 to 185 atoms): 41 to 129 s each on 16 vCPUs (AMD EPYC, Intel Xeon).", "HSE06-D3(BJ) single point, with a search for lower electronic states, 4 runs (161 to 185 atoms): 127 to 169 s each on 16 vCPUs (AMD EPYC).", "rev-vdW-DF2 single points on 4 structures in the DFT code, with a search for lower electronic states (185 atoms): 240 s on 16 vCPUs (AMD EPYC).", "optB88-vdW single points on 4 structures in the DFT code, with a search for lower electronic states (185 atoms): 213 s on 16 vCPUs (AMD EPYC).", "HSE06-D3(BJ) single points on 4 structures in the DFT code, with a search for lower electronic states (185 atoms): 5,145 s on 16 vCPUs (Intel Xeon).", "HSE06-D3(BJ) single point of a molecule in the DFT code, with a search for lower electronic states (24 atoms): 75 s on 16 vCPUs (Intel Xeon).", "rev-vdW-DF2 single points on 6 structures in the DFT code, with a search for lower electronic states (185 atoms): 762 s on 16 vCPUs (Intel Xeon).", "optB88-vdW single points on 6 structures in the DFT code, with a search for lower electronic states (185 atoms): 312 s on 16 vCPUs (AMD EPYC).", "HSE06-D3(BJ) single points on 6 structures in the DFT code, with a search for lower electronic states (185 atoms): 1,161 s on 16 vCPUs (AMD EPYC).", "r²SCAN+rVV10 force constants by finite differences in the DFT code, 13 runs (161 to 185 atoms): 94 to 1,109 s each on 16 vCPUs (AMD EPYC, Intel Xeon).", "r²SCAN+rVV10 force constants by finite differences in the DFT code, 2 runs (2 to 24 atoms): 29 to 1,161 s each on 8 vCPUs (AMD EPYC, Intel Xeon).", "ωB97M-V single point, with a search for lower electronic states, 2 runs (161 to 185 atoms): 610 to 720 s each on 16 vCPUs (AMD EPYC, Intel Xeon).", "ωB97M-V single point of a molecule in the DFT code, with a search for lower electronic states (24 atoms): 61 s on 16 vCPUs (AMD EPYC)."]}